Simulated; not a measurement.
{"formula": "K2AgAsI6", "space_group": "R3", "property": "Bader charges", "method": {"name": "r²SCAN+rVV10, with Bader's analysis of the density", "program": "our DFT code", "known_error": "In our tests on over 100 crystals, our DFT code's and VASP's mean charges of an element differed by 0.01 e in the median, and by about 0.3 e at most, in perchlorates, where our DFT code's match a calculation with all the electrons."}, "notes": ["A Bader charge is not an oxidation state: in a salt it's usually smaller, and in an alloy it also counts how the atoms share the space.", "Our own script averages the atoms' charges, and gives any maximum of the density on a bond between two like atoms of a non-metal or metalloid to those atoms.", "The values leave out spin–orbit coupling.", "The remaining notes are on the crystal's structure and ground state.", "r²SCAN+rVV10 puts Cu's and Ag's filled d levels too high, so such a compound's gap is typically 1 to 2 eV too narrow, and can close.", "With spin–orbit coupling a gap in r²SCAN+rVV10 is usually too narrow, so it needn't be nearer the real one than the gap without."], "caution": "The crystal's structure or ground state is in some doubt; see the notes after the results.", "values": {"mean_charges_e": {"K": 0.85, "Ag": 0.32, "As": 0.65, "I": -0.44}, "mean_basin_volumes_Å3": {"K": 24.2, "Ag": 25.8, "As": 18.8, "I": 48.7}}, "structure": {"cell": {"a": 8.318, "c": 19.296}, "sites": [["K", "3a", 0, 0, 0], ["K", "3a", 0, 0, 0.4801], ["Ag", "3a", 0, 0, 0.2035], ["As", "3a", 0, 0, 0.7532], ["I", "9b", 0.0291, 0.61, 0.5197], ["I", "9b", 0.0963, 0.3538, 0.3448]], "relaxed_in": "r²SCAN+rVV10", "starting_structure": "a calculated one from the Alexandria database"}, "ground_state": {"method": "r²SCAN+rVV10", "program": "our DFT code", "energy_above_hull_meV_per_atom": 39, "magnetic_order": "none"}, "notes_on_the_results": {"notes": ["The remaining notes are on the crystal's structure and ground state.", "The crystal's relaxation moved far from the starting structure."]}, "run_times": {"this_property": ["Our DFT code, r²SCAN+rVV10 single point with Bader charges (10 atoms, 5×5×5 k-mesh): 43 s on 4 vCPUs (Intel Xeon)."]}}